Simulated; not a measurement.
{"formula": "TaWSe4", "space_group": "Pm", "property": "orbital make-up of the electronic states", "method": {"name": "r²SCAN+rVV10, with Löwdin's projections of the states", "program": "our DFT code", "known_error": "In our tests on 61 crystals, our DFT code and VASP agreed within 0.05 eV on a centre and 1 point on a share nine times in ten, but another choice of orbitals often changes a share by 10 to 60% of itself, and typically moves a centre by 0.1 eV, or by 0.3 for an early metal's d and 0.7 for a metal's p."}, "notes": ["Our DFT code projects the states on free atoms' orbitals, made orthogonal by Löwdin's method, and our own script averages over energy, so counts and shares are approximate.", "A shell's centre is the mean energy of the middle 80% of its filled states, over all its element's atoms, and its marks are the means around their 10% and 90% points. Its count includes its share of the bonds, so a formally empty shell has one too.", "Energies are from the valence-band top, and states are counted down to −17 eV. A shell may have gaps between its marks, so its centre is a mean and needn't be a level. Weight in a distant band can pull a mark far out, and the centre too.", "The shares of the highest filled and the lowest empty state are means over any states that are degenerate with them. Those within 0.3 eV can differ, since a flatter band nearby can outweigh that state.", "The rest of the states lies in shells that aren't named, such as most elements' outer s, or in no orbital, as between the atoms. Most metals' empty p shells aren't projected on, so their neighbours' counts and shares take in part of that weight.", "The remaining notes are on the crystal's structure and ground state.", "With spin–orbit coupling a gap in r²SCAN+rVV10 is usually too narrow, so it needn't be nearer the real one than the gap without.", "r²SCAN+rVV10 can choose the wrong magnetic order, or give one to a crystal that really has none."], "caution": "The crystal's structure or ground state is in some doubt; see the notes after the results.", "values": {"filled_shells": {"Ta 5d": {"electrons_per_atom": 3.9, "centre_eV": null, "lower_mark_eV": null, "upper_mark_eV": -0.3}, "W 5d": {"electrons_per_atom": 4.9, "centre_eV": -2.72, "lower_mark_eV": null, "upper_mark_eV": -0.4}, "Se 4p": {"electrons_per_atom": 4.3, "centre_eV": -3.14, "lower_mark_eV": -5.4, "upper_mark_eV": -1.1}}, "shares_within_0.3_eV_of_the_valence_band_top_percent": {"W 5d": 37, "Ta 5d": 32, "Se 4p": 26, "the rest": 5}, "shares_within_0.3_eV_of_the_conduction_band_bottom_percent": {"Ta 5d": 40, "W 5d": 34, "Se 4p": 21, "the rest": 5}, "shares_of_the_highest_filled_state_percent": {"W 5d": 41, "Ta 5d": 29, "Se 4p": 25, "the rest": 5}, "shares_of_the_lowest_empty_state_percent": {"Ta 5d": 45, "Se 4p": 26, "W 5d": 25, "the rest": 5}}, "structure": {"cell": {"a": 5.863, "b": 3.383, "c": 6.744, "beta": 106.97}, "sites": [["Ta", "1a", 0, 0, 0], ["W", "1b", 0.4828, 0.5, 0.9997], ["Se", "1a", 0.5702, 0, 0.7479], ["Se", "1a", 0.739, 0, 0.2515], ["Se", "1b", 0.0718, 0.5, 0.7375], ["Se", "1b", 0.2479, 0.5, 0.2614]], "relaxed_in": "r²SCAN+rVV10", "starting_structure": "a calculated one from the Open Quantum Materials Database"}, "ground_state": {"method": "r²SCAN+rVV10", "program": "our DFT code", "energy_above_hull_meV_per_atom": 12, "magnetic_order": "antiferromagnetic"}, "notes_on_the_results": {"notes": ["Part of Ta 5d lies far down, among the s bands, which pull its lower mark down to −8.8 eV, and can pull its centre too, which comes out at −2.78 eV, so neither is given as a value.", "Part of W 5d lies far down, among the s bands, which pull its lower mark down to −7.5 eV, so that isn't given as a value.", "These states are calculated without spin–orbit coupling, which would split Se 4p, Ta 5d and W 5d, and could mix or swap the make-up of the band edges.", "The remaining notes are on the crystal's structure and ground state.", "The crystal's relaxation began in space group Amm2 with 6 atoms in the primitive cell, and didn't keep that symmetry.", "Another structure of this formula, one from our own calculations in space group Pm too but with its atoms arranged differently, lies 12 meV per atom below the crystal.", "In r²SCAN+rVV10, a gap as narrow as this crystal's is often half the real one, or less."]}, "run_times": {"this_property": ["Our DFT code, r²SCAN+rVV10 single point with density of states (12 atoms, 180 k-points, 1,089-point k-mesh for the density of states, spin-polarised): 2.2 min on 16 vCPUs (AMD EPYC)."]}}